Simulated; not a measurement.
{"formula": "Y2Fe2Rh2IrB4", "space_group": "Fmmm", "property": "Bader charges", "method": {"name": "r²SCAN, with Bader's analysis of the density", "program": "our DFT code", "known_error": "In our tests on over 100 crystals, our DFT code's and VASP's mean charges of an element differed by 0.01 e in the median, and by about 0.3 e at most, in perchlorates, where our DFT code's match a calculation with all the electrons."}, "notes": ["A Bader charge is not an oxidation state: in a salt it's usually smaller, and in an alloy it also counts how the atoms share the space.", "Our own script averages the atoms' charges, and gives any maximum of the density on a bond between two like atoms of a non-metal or metalloid to those atoms.", "Electrons between the atoms, as in an electride, count as an atom's unless the density has a maximum there.", "The values leave out spin–orbit coupling.", "The remaining notes are on the crystal's structure and ground state.", "r²SCAN puts the magnetic metals Cr, Fe and Co too low in energy beside many of their compounds, so one that has been made can seem unstable, most of all where that element is among its competing phases."], "caution": "The crystal's structure or ground state is in some doubt; see the notes after the results.", "values": {"mean_charges_e": {"Y": 1.78, "Fe": -0.11, "Rh": -0.37, "Ir": -0.96, "B": -0.41}, "mean_basin_volumes_Å3": {"Y": 14.1, "Fe": 11.8, "Rh": 15.5, "Ir": 19.2, "B": 9.2}}, "structure": {"cell": {"a": 5.239, "b": 9.581, "c": 11.06}, "sites": [["Y", "8i", 0, 0, 0.3541], ["Fe", "8f", 0.25, 0.25, 0.25], ["Rh", "8e", 0.25, 0.25, 0], ["Ir", "4a", 0, 0, 0], ["B", "16m", 0, 0.1597, 0.1408]], "relaxed_in": "r²SCAN", "starting_structure": "a calculated one from the Open Quantum Materials Database"}, "ground_state": {"method": "r²SCAN", "program": "our DFT code", "energy_above_hull_meV_per_atom": 65, "magnetic_order": "antiferromagnetic", "kind_of_order_is_decided_in_this_method": false}, "notes_on_the_results": {"notes": ["The remaining notes are on the crystal's structure and ground state.", "The magnetic order is undecided, since the lowest states are too close to rank with confidence. DFT often gives a metal weak moments that the real one lacks, so this one's may not be real."]}, "run_times": {"this_property": ["Our DFT code, r²SCAN single point with Bader charges (22 atoms, 384 k-points, spin-polarised): 48 s on 16 vCPUs (AMD EPYC)."]}}